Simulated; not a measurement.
{"formula": "ZnBe2Cl6", "space_group": "C2/c", "property": "refractive index and optical absorption", "method": {"name": "r²SCAN by independent particles, moved to HSE06's gap, without excitons, local fields, phonons or spin–orbit coupling", "program": "dft", "known_error": "In our tests on 54 crystals with direct gaps over 1.2 eV, it missed the refractive index measured below the gap by 3% on average, while Abbe numbers were about a quarter too high, and absorption near the edge was often only half the measured."}, "notes": ["The onsets rest on HSE06's gap, which is too narrow in such halides, and leave out excitons, which lower a real edge and so take back part of that error. In our tests on five, that gap lay from 1.5 eV under the measured edge of absorption to 0.3 above it.", "The remaining notes are on the crystal's structure and ground state.", "The gap of a halide in r²SCAN is typically 25 to 35% too narrow, by our tests."], "values": {"refractive_index_at_long_wavelengths": 1.69, "electronic_permittivity": 2.87, "refractive_index_at_589_nm": 1.71, "refractive_index_at_589_nm_by_polarisation": {"at 56° from a": 1.71, "along b": 1.71, "at 32° from c": 1.72}, "birefringence_at_long_wavelengths": 0.014, "birefringence_at_589_nm": 0.014, "abbe_number": 50, "onset_of_direct_absorption_at_1_per_μm_eV": 6.61, "onset_above_band_gap_eV": 0.08, "onset_of_direct_absorption_at_10_per_μm_eV": 6.91, "direct_absorption_at_589_nm_per_μm": 0, "efficiency_of_an_ideal_solar_cell_0.5_μm_thick_by_direct_absorption_percent": 0.0}, "structure": {"cell": {"a": 12.336, "b": 12.627, "c": 5.787, "beta": 114.39}, "sites": [["Zn", "4e", 0, 0.2137, 0.25], ["Be", "8f", 0.2205, 0.4226, 0.331], ["Cl", "8f", 0.1064, 0.1064, 0.587], ["Cl", "8f", 0.12, 0.3034, 0.109], ["Cl", "8f", 0.1791, 0.4367, 0.6348]], "relaxed_in": "r²SCAN", "starting_structure": "a calculated one from the Alexandria database"}, "ground_state": {"method": "r²SCAN", "program": "dft", "energy_above_hull_meV_per_atom": 15, "magnetic_order": "none"}, "notes_on_the_results": {"notes": ["Every transition is moved up by 0.89 eV, which makes the least direct gap 6.58 eV, as in HSE06. The band gap in HSE06 is 6.53 eV, and without phonons nothing is absorbed between the two.", "The transition across r²SCAN's least direct gap, at Γ, is allowed: its Kane energy 2|p|²/m is 1.84 eV, as a mean over polarisations. Another strong transition lies only 0.06 eV higher, and isn't counted.", "Some polarisation reaches 1 per μm at 6.58 eV, and at 6.77 eV all of them do, a spread of 0.19 eV. The first polarisation lies along b and the last at 23° from c, 90° apart.", "Up to 14 eV, the mean ε₂, smoothed by 0.1 eV, has peaks of 1.6 at 7.6 eV and 5.3 at 10.8 eV."]}, "run_times": {"this_property": ["HSE06 single point with band energies (18 atoms, 18 k-points, bands at 5 k-points): 29 s on 16 vCPUs (Intel Xeon).", "r²SCAN single point with independent-particle optics (18 atoms, 45 k-points, 141 bands, k·p interpolation between the k-points): 81 s on 4 vCPUs (Intel Xeon).", "r²SCAN single point with independent-particle optics (18 atoms, 45 k-points, 1 k-point for the optics, 49 empty bands): 33 s on 4 vCPUs (Intel Xeon).", "Together these used 15 vCPU-minutes."]}}